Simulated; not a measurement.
{"title": "A matched pair for the selective deposition of Ru: Ru(dmbd)(CO)₃, with no inhibitor, on oxidised Co and on SiOCH", "precursor": "Ru(dmbd)(CO)₃ [tricarbonyl(2,3-dimethylbutadiene)ruthenium]", "co-reactant": "H₂ [hydrogen]", "series": ["Selective deposition: Ru(dmbd)(CO)₃ [tricarbonyl(2,3-dimethylbutadiene)ruthenium], with no inhibitor, on two surfaces. The first is each member in turn, and the second is methylated amorphous SiO₂ (a model of SiOCH), with 2.8 Si–CH₃ and 1.4 OH per nm²"], "method": "Plane-wave PAW DFT, on periodic slabs. Learned potentials quenched any glass and proposed the poses and paths, and r²SCAN+rVV10 refined the lowest, so it gives the structures, bond lengths and charges. The other functionals' energies are single points on those structures, with hybrids only where the slab has a gap. A lower pose or path may exist, and only a few sorts of first reaction were searched.", "known_errors": "Such calculations failed our test of whether they predict a measured selectivity. A kinetic rule, which we fixed beforehand, turned their energies into a call of growth on one surface, on the other, or with no selectivity. It was right for 22 of 50 published cases (44%), where always saying “no selectivity” is right for 25. Of the 25 selective cases it got 6 and had 3 backwards, and it called 9 of the other 25 selective. Where all the functionals agreed it was right for 19 of 38. On 24 further cases it got 11, as does that same guess. This tests the slabs, the energies and that rule together, and says nothing of any one energy's accuracy. The simpler comparisons of rates that are given here weren't tested themselves, and neither they nor the methods' agreement should be read as a forecast of whether or where a film grows. Each surface is one small, ideal patch, which is taken to stay as it is. A rate is that of the most reactive site that was found, however scarce, so a face with few such sites can seem as reactive as one with many. Steps, grain boundaries, dirt, later reactions, the precursor's decomposition in the gas and the growth of nuclei are left out, so a ratio of first steps' rates isn't a film's selectivity. This method's transition states missed our check against measurements: r²SCAN+rVV10 put 18 of 19, mostly of small molecules on silicon and metals, lower against the gas than experiments do, and was off by 0.38 eV on average (76% of their mean size, or 3.7 decades in a rate at 250 °C), and rev-vdW-DF2 by 0.30 eV (59%). A second check judged r²SCAN+rVV10's mean errors by pass marks that we fixed beforehand. Its measurements are mostly of small molecules, and its desorptions mostly of weakly bound ones, near 200 K. The 55 free-energy barriers to desorption from metals were 22% off, mostly too high, which passes, but is no better than guessing one value for all (rev-vdW-DF2 was 30% off, mostly too low, and misses). Without Au and Ag r²SCAN+rVV10's error is 32%, which would miss. The 31 on bare oxides and graphite were 18% off, which passes (rev-vdW-DF2 was 29% off, and misses). The 20 prefactors of desorption were 1.5 decades off, mostly too high, which only just passes, but is no better than guessing one value for all. The 16 free-energy barriers to a first reaction on metals were 26% off, mostly too low, which misses (rev-vdW-DF2 was 26% off, mostly too low, and misses). The 14 free-energy barriers to a layer's decomposition on metals were 51% off, mostly too high, which misses, and is no better than guessing one value for all (rev-vdW-DF2 was 50% off, and misses). The worst was four times too high, in a perfect layer that left its fragments no free site, and 3 more layers gave no value. The 10 chances that a precursor reacts at a collision were 4.2 decades off, too high in 8, which misses, and is no better than guessing one value for all (rev-vdW-DF2 was 4.0 decades off, too high in 8, and misses). About half of those references are our estimates from the dose that saturates a face, whereas the calculation is for its best site. The 12 chances that H₂ or CH₄ reacts at a collision with a metal were 1.6 decades off, too high in 12, which passes (rev-vdW-DF2 was 1.0 decades off, too high in 10, and passes). The 43 full layers' densities were 27% off, which misses. On metals the outcome was right for 42 of 43 molecules that react on heating, and 18 of 27 that leave whole, which misses. Another 5 of its slowest cases hadn't ended. No rate was checked for a precursor of Mo, Ru or Hf, on a native oxide, or for any precursor on a layer. On the cobalt oxide, rev-vdW-DF2 and optB88-vdW nearly close the slab's gap (to 0.1 and 0.2 eV, against 0.9 in r²SCAN+rVV10 and 2.6 in HSE06-D3(BJ)), so their values there deserve less trust. For two layers' loss by heat they put the products 0.4 to 1.1 eV (18 to 36%) below r²SCAN+rVV10's, where HSE06-D3(BJ) put them 0.3 eV above. The SiOCH slab may not be in its lowest form. ", "definitions": "Energies are electronic ones, in eV, with no zero-point term. A binding energy, a top and a reaction energy count from the surface and the molecule apart, and are negative where they lie lower. A reaction's top is its highest saddle, or what stands in for one, and its products may lie higher still. Its barrier is that top above the whole molecule's bound state, as it's given. No barrier was searched between that state and the gas or a path's start, so the desorption barrier is taken as the binding's size. A reaction's values are those of the site where its path was followed, and its product may lie lower at another. A table of the fastest reaction's rates takes each method's own fastest at each temperature. A star marks what is bound to the surface, and ·H a molecule or ligand that has taken up a hydrogen.", "rates": {"about": "Rates are by transition-state theory, from each named method's energies on r²SCAN+rVV10's structures, with a value for each temperature. The spread is the range of the methods' logarithms. rev-vdW-DF2 and optB88-vdW are close kin, so their agreement shows little. Gases are ideal, with their translation, rigid rotation, symmetry number and spin. Calculated vibrations are r²SCAN+rVV10's harmonic ones, of the whole molecule and of the surface's light atoms that it engages. A small imaginary one counts as real, and any under 50 cm⁻¹ is raised to that. Estimated vibrations come from a rule of ours, which turns a gas's rigid motions into soft vibrations and is fitted to calculated ones, so their prefactors are only typical ones. On 919 calculated states, most of them outside that fit, it misses the free energy's thermal part by 12% on average (about 13-fold in a rate at 280 °C), and by far more with bulky ligands, so it's shifted to match a like calculated state where there is one. Where H₂ meets a precursor's fragment, the estimate for a top or an added product is instead the median of the like calculated ones, which misses those by 7% on average. Every site is taken to cover 0.2 nm², to match the calculated one, to ignore its neighbours and to trap each molecule that strikes it while it's empty. Desorption follows from that by detailed balance. “At once” marks a constant over kT/h, about 10¹³ s⁻¹, where this theory fails and no spread is given. A reaction's rate is how fast an unreacted site is converted for good, if that were its only reaction. A product can fall back until its by-product leaves, or until a further step uses it up, which is assumed to take a second. Only the time that a site spends unreacted is counted, so a rate can exceed that step's. The rate includes the wait for a molecule, so it can't exceed the collisions, and methods that all reach that limit may still differ on the barrier. Tunnelling, other conformers and a weakly bound molecule's free gliding are left out, so the spread isn't the whole error. These are single steps on an ideal face, and not rates of growth.", "celsius": [150, 250, 350], "pressures_Pa": {"precursor": 10, "co-reactant": 100}}, "surfaces": {"oxidised Co": {"is": "wurtzite CoO(0001) with 5.7 bridging OH per nm² (a model of cobalt's native oxide)", "note": "A real native oxide is disordered, has the metal beneath it, and is closer to Co(OH)₂ and rock-salt CoO, whose Co has six bonds. Wurtzite stands in for those because a rock-salt slab had several orbital states within about 0.1 eV, between which repeated runs differed. No Hubbard U is applied to Co.", "slab's_band_edges_from_the_vacuum_eV": {"r²SCAN+rVV10": {"highest_filled": -4.19, "lowest_empty": -3.25}, "HSE06-D3(BJ)": {"highest_filled": -5.26, "lowest_empty": -2.65}}}, "SiOCH": {"is": "methylated amorphous SiO₂ (a model of SiOCH), with 2.8 Si–CH₃ and 1.4 OH per nm²", "note": "This is one patch of 1.5 nm² of one glass, whose sites differ from each other and from other patches'. It has strained small rings, and hollows about 5 Å deep. Its methyls are all on top, where a real low-k film also has them inside, and often pores.", "slab's_band_edges_from_the_vacuum_eV": {"r²SCAN+rVV10": {"highest_filled": -7.73, "lowest_empty": -1.43}, "HSE06-D3(BJ)": {"highest_filled": -8.57, "lowest_empty": -1.24}}}}, "precursor_on_the_clean_surfaces": {"SiOCH": {"cell": "1.45 nm², 109 atoms before the gas, 1×1 k-points and 540 eV", "whole_molecule": {"held_by": "1 hydrogen bond between its O and the face's H", "shortest_distances_Å": {"its O to the face's H": 2.14}, "bader_charge_of_the_bound_molecule_e": 0.0, "binding_energy_eV": {"r²SCAN+rVV10": -0.69, "rev-vdW-DF2": -0.59, "optB88-vdW": -0.89, "HSE06-D3(BJ)": -0.77, "ωB97M-V": -0.72, "spread": "0.30 eV (43%)"}, "vibrations": "calculated", "desorption": {"log10_rate_constant_per_second": {"r²SCAN+rVV10": [11.8, "at once", "at once"], "rev-vdW-DF2": [12.9, "at once", "at once"], "optB88-vdW": [9.3, 11.1, 12.3], "HSE06-D3(BJ)": [10.8, 12.3, "at once"], "ωB97M-V": [11.3, 12.7, "at once"], "spread": [3.6, null, null]}}}, "fastest_reaction_by_r²SCAN+rVV10_at_250_C": {"equation": "O–H* + Ru(dmbd)(CO)₃ → O–Ru(CO)₃(dmbd·H)*", "doubts": ["Some of these results are doubtful; see the notes after them."], "sort": "addition of the face's O–H to its dmbd ligand and its Ru", "lengths_at_its_top_Å": {"O–H, parting": 1.56, "H–C, forming": 1.22, "Ru–O, forming": 2.97}, "bader_charge_of_the_gas's_atoms_at_its_end_e": 0.7, "barrier_eV": {"r²SCAN+rVV10": 1.22, "rev-vdW-DF2": 1.19, "optB88-vdW": 1.19, "HSE06-D3(BJ)": 1.28, "ωB97M-V": 1.23, "spread": "0.09 eV (7%)"}, "reaction_energy_eV": {"r²SCAN+rVV10": -0.7, "rev-vdW-DF2": -0.55, "optB88-vdW": -0.91, "HSE06-D3(BJ)": -0.66, "ωB97M-V": -0.73, "spread": "0.36 eV (51%)"}, "vibrations": "calculated", "log10_prefactor_per_second_at_250_C": 12.1, "notes_on_the_results": {"doubts": ["By r²SCAN+rVV10 at 250 °C its product mostly falls back, so its rate rests on the assumed further step, and would be higher if that is quicker.", "A path with a saddle 0.34 eV lower was passed over, for its poorer product or its other stages."]}}, "log10_rate_of_the_fastest_reaction_per_site_per_second": {"r²SCAN+rVV10": [-9.1, -9.5, -9.6], "rev-vdW-DF2": [-10.1, -10.9, -9.9], "optB88-vdW": [-6.3, -7.4, -7.6], "HSE06-D3(BJ)": [-9.0, -9.9, -9.7], "ωB97M-V": [-8.7, -9.1, -9.5], "spread": [3.8, 3.5, 2.3]}, "other_reactions": [{"equation": "Ru(dmbd)(CO)₃ → Ru(dmbd)(CO)₂* + CO", "r²SCAN+rVV10": {"reaction_energy_with_the_by_product_in_the_gas_eV": 1.06}}]}}, "co_reactant_on_the_clean_surface": {"oxidised Co": {"cell": "1.40 nm², 120 atoms before the gas, 1×1 k-points and 540 eV", "whole_molecule": {"held_by": "no bond or hydrogen bond, going by distances", "shortest_distances_Å": {"its H to the face's Co": 2.86}, "bader_charge_of_the_bound_molecule_e": -0.01, "binding_energy_eV": {"r²SCAN+rVV10": -0.11, "rev-vdW-DF2": -0.05, "optB88-vdW": -0.08, "HSE06-D3(BJ)": -0.12, "spread": "0.07 eV (64%)"}, "vibrations": "calculated", "desorption": {"log10_rate_constant_per_second": {"r²SCAN+rVV10": [12.8, 12.9, 12.9], "rev-vdW-DF2": ["at once", "at once", "at once"], "optB88-vdW": ["at once", "at once", 13.1], "HSE06-D3(BJ)": [12.7, 12.8, 12.8]}}}, "fastest_reaction_by_r²SCAN+rVV10_at_250_C": {"equation": "OH* + H₂ → H* + H₂O (one of its paths)", "doubts": ["Some of these results are doubtful; see the notes after them."], "sort": "condensation of its H–H with the face's O–H group", "lengths_at_its_top_Å": {"H–H, parting": 0.81, "H–O, forming": 1.74, "Co–H, forming": 1.81}, "barrier_eV": {"r²SCAN+rVV10": 0.41, "rev-vdW-DF2": 0.33, "optB88-vdW": 0.36, "HSE06-D3(BJ)": 0.44, "spread": "0.11 eV (27%)"}, "top_eV": {"r²SCAN+rVV10": 0.3, "rev-vdW-DF2": 0.28, "optB88-vdW": 0.28, "HSE06-D3(BJ)": 0.32, "spread": "0.04 eV (13%)"}, "reaction_energy_with_the_by_product_in_the_gas_eV": {"r²SCAN+rVV10": 0.99, "rev-vdW-DF2": 0.51, "optB88-vdW": 0.64, "HSE06-D3(BJ)": 0.97, "spread": "0.48 eV (48%)"}, "desorption_barrier_of_the_by_product_eV": {"r²SCAN+rVV10": 1.15, "rev-vdW-DF2": 0.73, "optB88-vdW": 0.81, "HSE06-D3(BJ)": 1.19, "spread": "0.46 eV (40%)"}, "vibrations": "calculated and estimated", "notes_on_the_results": {"doubts": ["Its top has no imaginary vibration among the atoms that were moved, so it's very flat, or needs more of the face to move."]}}, "log10_rate_of_the_fastest_reaction_per_site_per_second": {"r²SCAN+rVV10": [-5.0, -2.7, -1.1], "rev-vdW-DF2": [-0.1, 0.9], "optB88-vdW": [-0.9, 0.5, 1.3], "HSE06-D3(BJ)": [-4.8, -2.5, -1.0]}, "other_reactions": [{"equation": "H₂ → H* + H*", "r²SCAN+rVV10": {"top_eV": 0.29, "reaction_energy_eV": -0.16}, "notes_on_the_results": {"doubts": ["At 250 °C its product mostly falls back."]}}, {"equation": "OH* + H₂ → H* + H₂O (one of its paths)", "doubts": ["Some of these results are doubtful; see the notes after them."], "r²SCAN+rVV10": {"top_eV": 0.2, "reaction_energy_with_the_by_product_in_the_gas_eV": 1.33, "the_same_with_the_product_settled_to_a_lower_form_which_the_rates_do_not_use_eV": 0.99}, "notes_on_the_results": {"doubts": ["Its rate has the by-product leave before the product takes its settled form. If the two go together, the reaction may last more readily than its rate says, by up to 3.2 decades in r²SCAN+rVV10 at 250 °C."]}}]}}, "co_reactant_on_what_the_precursor_leaves_at_250_C": {"oxidised Co": {"the_fragment": "It's the product of Ru(dmbd)(CO)₃ → Ru(dmbd)(CO)₂* + CO. The fragment is taken as given. By r²SCAN+rVV10 at 250 °C and 10 Pa it forms at 10^-7.1 s⁻¹ for each site. An atom that is called the face's may be the fragment's.", "cell": "1.40 nm², 141 atoms before the gas, 1×1 k-points and 540 eV", "whole_molecule": {"held_by": "no bond or hydrogen bond, going by distances", "shortest_distances_Å": {"its H to the face's Co": 2.98}, "bader_charge_of_the_bound_molecule_e": -0.01, "binding_energy_eV": {"r²SCAN+rVV10": -0.12, "rev-vdW-DF2": -0.07, "optB88-vdW": -0.1, "HSE06-D3(BJ)": -0.13, "spread": "0.06 eV (50%)"}, "vibrations": "calculated", "desorption": {"log10_prefactor_per_second_at_250_C": 13.1, "log10_rate_constant_per_second": {"r²SCAN+rVV10": [12.8, 12.8, 12.9], "rev-vdW-DF2": ["at once", "at once", "at once"], "optB88-vdW": [12.9, 12.9, 13.0], "HSE06-D3(BJ)": [12.6, 12.7, 12.7]}}}, "fastest_reaction_by_r²SCAN+rVV10_at_250_C": {"equation": "Ru(dmbd)(CO)₂* + H₂ → Ru(dmbd)(CO)₂(H₂), which leaves the face", "sort": "displacement of the whole fragment from the face", "lengths_at_its_top_Å": {"Ru–O, parting": 3.02, "Ru–H, forming": 2.08}, "barrier_eV": {"r²SCAN+rVV10": 1.13, "rev-vdW-DF2": 1.02, "optB88-vdW": 1.06, "HSE06-D3(BJ)": 1.2, "spread": "0.18 eV (16%)"}, "top_eV": {"r²SCAN+rVV10": 1.01, "rev-vdW-DF2": 0.95, "optB88-vdW": 0.96, "HSE06-D3(BJ)": 1.07, "spread": "0.12 eV (12%)"}, "reaction_energy_with_the_by_product_in_the_gas_eV": {"r²SCAN+rVV10": 1.63, "rev-vdW-DF2": 1.29, "optB88-vdW": 1.6, "HSE06-D3(BJ)": 1.26, "spread": "0.37 eV (23%)"}, "the_same_with_the_product_settled_to_a_lower_form_which_the_rates_do_not_use_eV": {"r²SCAN+rVV10": 1.23, "rev-vdW-DF2": 1.06, "optB88-vdW": 1.32, "HSE06-D3(BJ)": 0.69, "spread": "0.63 eV (51%)"}, "desorption_barrier_of_the_by_product_eV": {"r²SCAN+rVV10": 1.48, "rev-vdW-DF2": 0.97, "optB88-vdW": 1.24, "HSE06-D3(BJ)": 1.35, "spread": "0.51 eV (34%)"}, "vibrations": "calculated", "log10_prefactor_per_second_at_250_C": 11.5, "notes_on_the_results": {"doubts": ["Bonds other than its own changed too, and the energies include that."]}}, "log10_rate_of_the_fastest_reaction_per_site_per_second": {"r²SCAN+rVV10": [-9.3, -6.2, -4.4], "rev-vdW-DF2": [-7.8, -5.5, -3.9], "optB88-vdW": [-9.0, -5.7, -3.9], "HSE06-D3(BJ)": [-6.6, -4.8]}, "other_reactions": [{"equation": "Ru(dmbd)(CO)₂* + H₂ → RuH(CO)₂(dmbd·H)*", "doubts": ["Some of these results are doubtful; see the notes after them."], "r²SCAN+rVV10": {"reaction_energy_eV": -0.24}, "notes_on_the_results": {"doubts": ["Its reaction energy is that of a lower form of the product, to which no way was calculated."]}}, {"equation": "Ru(dmbd)(CO)₂* + H₂ → Ru(dmbd)(CO)(H₂)* + CO", "doubts": ["Some of these results are doubtful; see the notes after them."], "r²SCAN+rVV10": {"top_eV": 1.33, "reaction_energy_with_the_by_product_in_the_gas_eV": 1.4}, "notes_on_the_results": {"doubts": ["Another proposed path, which might be lower, came to nothing in DFT.", "A stretch of its way has no located saddle, and a higher one may lie there."]}}]}, "SiOCH": {"the_fragment": "It's the product of O–H* + Ru(dmbd)(CO)₃ → O–Ru(CO)₃(dmbd·H)*. The fragment is taken as given. By r²SCAN+rVV10 at 250 °C and 10 Pa it forms at 10^-7.8 s⁻¹ for each site, and falls back at 10^1.6 s⁻¹. ·H₂ marks a ligand that has taken up two hydrogens. An atom that is called the face's may be the fragment's.", "cell": "1.45 nm², 132 atoms before the gas, 1×1 k-points and 540 eV", "whole_molecule": {"held_by": "no bond or hydrogen bond, going by distances", "shortest_distances_Å": {"its H to the face's O": 2.68}, "bader_charge_of_the_bound_molecule_e": 0.0, "binding_energy_eV": {"r²SCAN+rVV10": -0.07, "rev-vdW-DF2": -0.08, "optB88-vdW": -0.1, "HSE06-D3(BJ)": -0.08, "ωB97M-V": -0.08, "spread": "0.03 eV"}, "vibrations": "calculated", "desorption": {"log10_prefactor_per_second_at_250_C": 12.6, "log10_rate_constant_per_second": {"r²SCAN+rVV10": [12.8, 12.8, 12.7], "rev-vdW-DF2": [12.7, 12.7, 12.7], "optB88-vdW": [12.4, 12.5, 12.5], "HSE06-D3(BJ)": [12.7, 12.7, 12.6], "ωB97M-V": [12.7, 12.7, 12.7], "spread": [0.4, 0.3, 0.2]}}}, "fastest_reaction_by_r²SCAN+rVV10_at_250_C": {"equation": "Ru(CO)₃(dmbd·H)* + H₂ → RuH(CO)₃* + dmbd·H₂", "doubts": ["Some of these results are doubtful; see the notes after them."], "sort": "transfer of its hydrogen to the fragment's dmbd·H", "lengths_at_its_top_Å": {"H–H, parting": 1.06, "H–C, forming": 1.55, "Ru–H, forming": 1.7}, "barrier_eV": {"r²SCAN+rVV10": 1.05, "rev-vdW-DF2": 1.06, "optB88-vdW": 1.09, "HSE06-D3(BJ)": 0.91, "ωB97M-V": 1.07, "spread": "0.18 eV (17%)"}, "top_eV": {"r²SCAN+rVV10": 0.98, "rev-vdW-DF2": 0.98, "optB88-vdW": 0.98, "HSE06-D3(BJ)": 0.82, "ωB97M-V": 0.99, "spread": "0.17 eV (17%)"}, "reaction_energy_with_the_by_product_in_the_gas_eV": {"r²SCAN+rVV10": 0.89, "rev-vdW-DF2": 0.85, "optB88-vdW": 1.04, "HSE06-D3(BJ)": 0.66, "ωB97M-V": 0.86, "spread": "0.38 eV (43%)"}, "the_same_with_the_product_settled_to_a_lower_form_which_the_rates_do_not_use_eV": {"r²SCAN+rVV10": 0.75, "rev-vdW-DF2": 0.75, "optB88-vdW": 0.87, "HSE06-D3(BJ)": 0.5, "ωB97M-V": 0.71, "spread": "0.37 eV (49%)"}, "desorption_barrier_of_the_by_product_eV": {"r²SCAN+rVV10": 0.79, "rev-vdW-DF2": 0.71, "optB88-vdW": 0.96, "HSE06-D3(BJ)": 0.74, "ωB97M-V": 0.87, "spread": "0.25 eV (32%)"}, "vibrations": "calculated", "log10_prefactor_per_second_at_250_C": 11.5, "notes_on_the_results": {"doubts": ["A stretch of its way has no located saddle, and a higher one may lie there."]}}, "log10_rate_of_the_fastest_reaction_per_site_per_second": {"r²SCAN+rVV10": [-7.3, -4.9, -3.1], "rev-vdW-DF2": [-7.3, -4.8, -2.8], "optB88-vdW": [-6.9, -4.2, -2.4], "HSE06-D3(BJ)": [-5.4, -3.5, -2.1], "ωB97M-V": [-5.7, -3.1, -1.3], "spread": [1.9, 1.8, 1.8]}, "other_reactions": [{"equation": "Ru(CO)₃(dmbd·H)* + H₂ → RuH(CO)₃(dmbd·H)* + H*, with that H on an atom that held the fragment", "r²SCAN+rVV10": {"top_eV": 1.14, "reaction_energy_eV": 0.38}, "notes_on_the_results": {"doubts": ["At 250 °C its product mostly falls back."]}}, {"equation": "Ru(CO)₃(dmbd·H)* + H₂ → Ru(CO)₂(dmbd·H)(H₂)* + CO", "doubts": ["Some of these results are doubtful; see the notes after them."], "r²SCAN+rVV10": {"top_eV": 1.34, "reaction_energy_with_the_by_product_in_the_gas_eV": 1.06}, "notes_on_the_results": {"doubts": ["Its saddle is very loose, or another motion's."]}}]}}, "comparison": {"about": "These are calculated steps on ideal slabs, and no forecast of whether or where a film grows, even where the methods agree. A rule that we built on such steps called 22 of 50 published cases of selective deposition rightly (44%), where always saying “no selectivity” gets 25. What follows comes from the same states as the rates above. The precursor's uptake is how often an empty site gains it for at least a second. Where the bound molecule stays that long, every collision is assumed to count, less any that a calculated saddle before that state turns back. Otherwise it's the collisions times the chance of its likeliest reaction that leaves its central atom there. It has a range where a product can fall back or carry that atom off, or where the whole molecule, if it ignored its neighbours, would fill most sites but leaves within a second, as the further step that uses that state up takes a second or no time. Where r²SCAN+rVV10 has a by-product leave within that second, its calculated exit is the further step, and gives no range.", "log10_of_the_precursor's_uptake_on_oxidised Co_over_that_on_SiOCH": {"r²SCAN+rVV10": ["0.8 to 3.9", "0.7 to 4.8", "0.7 to 5.4"], "rev-vdW-DF2": ["0.9 to 2.4", "0.6 to 4.2", "0.6 to 4.0"], "optB88-vdW": [0.4, "0.3 to 2.2", "0.4 to 2.9"], "HSE06-D3(BJ)": ["-4.5 to 3.3", "-3.7 to 4.8", "-3.0 to 5.2"], "spread": [4.4, 3.7]}, "at_250_C": "By r²SCAN+rVV10, on oxidised Co the precursor is taken up by reacting (Ru(dmbd)(CO)₃ → Ru(dmbd)(CO)₂* + CO), at about 10^-7 s⁻¹, or at about 10^-5 s⁻¹ if the product of another path (Ru(dmbd)(CO)₃ → C₉H₉O₃Ru* + H*, by C–H scission), which can fall back, is used up at once. On oxidised Co that reaction may have an easier way than the one that is given, so the rate may be too low. On SiOCH the precursor is taken up by reacting (O–H* + Ru(dmbd)(CO)₃ → O–Ru(CO)₃(dmbd·H)*), at about 10^-9 s⁻¹, or at about 10^-8 s⁻¹ if that product, which can fall back, is used up at once. On SiOCH that reaction may have an easier way than the one that is given, so the rate may be too low. Its calculated uptake is left undecided between the two by all 4 methods. It's under 10^-4 s⁻¹ on both by all 4 methods."}}